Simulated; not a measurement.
{"formula": "Zr3Co2Al5", "space_group": "P4/mbm", "property": "magnetocrystalline anisotropy and orbital moments", "method": {"name": "r²SCAN with spin–orbit coupling, in the projected form, by second variation, summed by tetrahedra, without the spins' canting", "program": "dft", "known_error": "On 20 ferromagnetic metals in our tests, given their measured structures and orders, it had the measured easy direction for 16 and the anisotropy constant within a factor of two for 10, but another order can reverse its sign. r²SCAN has no unique form for spins that can tilt. On 60 random magnets with small cells, in the DFT code but with smearing, older PAW data and coarser k-meshes, the spin–orbit part in its multicollinear form, which we trust less, differed from the projected form's by a median of 21%, and had the other sign for 6."}, "notes": ["The anisotropy is for 0 K, and includes the dipolar energy. We haven't tested the orbital moments against measurements.", "The remaining notes are on the crystal's structure and ground state.", "r²SCAN puts the magnetic metals Cr, Fe and Co too low in energy beside many of their compounds, so one that has been made can seem unstable, most of all where that element is among its competing phases."], "caution": "The crystal's structure or ground state is in some doubt; see the notes after the results.", "values": {"anisotropy_constant_MJ_per_m3": -0.032, "anisotropy_energy_meV_per_magnetic_atom": -0.016, "easy_plane_at_right_angles_to": "c", "direction_is_clear_of_the_k_point_error": true, "orbital_moments_μB": {"spins along c": {"Co": 0.015}, "spins along a": {"Co": 0.018}}}, "structure": {"cell": {"a": 8.964, "c": 4.02}, "sites": [["Zr", "2a", 0, 0, 0], ["Zr", "4g", 0.1751, 0.6751, 0], ["Co", "4g", 0.3789, 0.8789, 0], ["Al", "2c", 0, 0.5, 0.5], ["Al", "8j", 0.0673, 0.2176, 0.5]], "relaxed_in": "r²SCAN", "starting_structure": "a guess, made by putting other elements into another crystal's structure, and relaxing or resizing it with learned potentials"}, "ground_state": {"method": "r²SCAN", "program": "dft", "energy_above_hull_meV_per_atom": 10, "magnetic_order": "antiferromagnetic", "kind_of_order_is_decided_in_this_method": false}, "notes_on_the_results": {"notes": ["In the calculated order, spins are parallel out to 4.02 Å, and opposed in all of the Co–Co pairs at 5.04 Å and in none at 5.06 Å. The real crystal's pattern can be another.", "Spin–orbit coupling is added to the collinear state by second variation. In r²SCAN the spin moments within atomic spheres are Co ±0.28 μB.", "The spins lie in the plane at right angles to c. Along c they cost 0.0163 meV per magnetic atom more, so K = −0.0323 MJ/m³, to within about 0.0045 from the k-points and how they are summed.", "In meV per magnetic atom, the energy along a less that along c is made of −0.0120 from spin–orbit coupling in second variation with smearing, −0.0045 from removing the smearing and +0.0002 from the dipolar fields between the atoms (without a sample's shape). Half the change in each element's spin–orbit energy is Zr −0.0013, Co −0.0113, Al +0.0004. That splits what two elements cause together equally between them, and would add up to the first part if second order were exact.", "Orbital moments are means over a site's atoms, projected on orthogonalised (Löwdin) atomic orbitals, in second variation, and positive where parallel to the atom's spin.", "The dipolar part is summed over the spin density of the run without spin–orbit coupling. It leaves out each atom's field on itself, taking an atom to be all the points that lie nearest to it.", "In its projected form, r²SCAN sees the spin density only along the direction that is being tested, so a tilt of the spins away from that direction has no exchange field. Symmetry lets the spins cant when they lie along some of these directions. The projected form leaves out the energy of that canting, which can exceed the whole anisotropy, and reverse its sign.", "The finest k-mesh has 864 points. The directions' energies are summed on it by tetrahedra, which have no smearing but converge more slowly with the k-mesh. The density, the spin and orbital moments and the elements' shares have a Gaussian smearing of 0.1 eV. The PAW data and the cutoff, of 561 eV, are the defaults of the DFT code.", "The remaining notes are on the crystal's structure and ground state.", "The magnetic order is undecided, since the lowest states are too close to rank with confidence. DFT often gives a metal weak moments that the real one lacks, so this one's may not be real."]}, "run_times": {"this_property": ["r²SCAN single point (20 atoms, 108 k-points, spin-polarised): 37 s on 4 vCPUs (Intel Xeon).", "NumPy and SciPy, dipolar sum over the spin density: 14 s on 4 vCPUs (Intel Xeon).", "r²SCAN single point with force-theorem magnetic anisotropy, continued from the converged state (20 atoms, 108 k-points, 864-point k-mesh for the non-self-consistent bands, spin-polarised): 4.7 min on 4 vCPUs (Intel Xeon).", "Together these used 22 vCPU-minutes."]}}